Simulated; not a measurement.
{"formula": "KBa4Bi3O", "space_group": "I4/mcm", "property": "infrared spectrum", "method": {"name": "r²SCAN+rVV10, from the harmonic vibrations at Γ and the Born charges, with the response to a field in r²SCAN", "program": "dft", "known_error": "In our tests of r²SCAN on 200 measured infrared and Raman lines of 41 crystals, half of the frequencies were within 1.6% and nine in ten within 7%, soft ones worst, but no intensity was compared with a measurement."}, "notes": ["By symmetry, the optical modes are 3A1g + 2B1g + 4B2g + 6Eg, seen in Raman spectra alone; 5A2u + 8Eu, seen in infrared spectra alone; and 2A1u + 3A2g + 3B1u + B2u, seen in neither.", "Only a few kinds of bond are examined in naming a mode's motion, so it may also stretch others.", "The lines are at their harmonic, transverse frequencies. Stability away from Γ wasn't calculated. Intensities are areas, averaged over directions and for a mole of the formula as it's written. A relative one has the largest as 100, and is null where symmetry forbids the line. Brackets give the direction of the field that is absorbed. Only the main shares of the kinetic energy are given.", "The values leave out spin–orbit coupling.", "The remaining notes are on the crystal's structure and ground state.", "Without spin–orbit coupling, the gap in r²SCAN+rVV10 of a compound of Pb, Bi or Po can be far wider than the real one, as it is in PbTe and Bi₂Te₃.", "With spin–orbit coupling a gap in r²SCAN+rVV10 is usually too narrow, so it needn't be nearer the real one than the gap without."], "caution": "Some of these results are doubtful; see the notes after them.", "structure": {"cell": {"a": 8.984, "c": 16.712}, "sites": [["K", "4c", 0, 0, 0], ["Ba", "16l", 0.1563, 0.6563, 0.1555], ["Bi", "4a", 0, 0, 0.25], ["Bi", "8h", 0.3794, 0.8794, 0], ["O", "4b", 0, 0.5, 0.25]], "relaxed_in": "r²SCAN+rVV10", "starting_structure": "a measured one from the Crystallography Open Database"}, "values": {"infrared_active_lines": 13, "strongest_line_cm-1": 266, "its_intensity_km_per_mol": 1234, "total_intensity_km_per_mol": 2946, "highest_polar_longitudinal_frequency_cm-1": 320, "lines": [{"frequency_cm-1": 41, "symmetry": "Eu (⊥ c)", "relative_intensity": 0, "raman_active": false, "kinetic_energy": "Bi 73%, Ba 25%"}, {"frequency_cm-1": 43, "symmetry": "A2g", "relative_intensity": null, "raman_active": false, "kinetic_energy": "Bi 85%"}, {"frequency_cm-1": 45, "symmetry": "Eg", "relative_intensity": null, "raman_active": true, "kinetic_energy": "Ba 69%, Bi 27%"}, {"frequency_cm-1": 47, "symmetry": "B1u", "relative_intensity": null, "raman_active": false, "kinetic_energy": "Bi 72%, Ba 28%"}, {"frequency_cm-1": 50, "symmetry": "A2g", "relative_intensity": null, "raman_active": false, "kinetic_energy": "Bi 94%"}, {"frequency_cm-1": 50, "symmetry": "A2u (∥ c)", "relative_intensity": 5, "raman_active": false, "kinetic_energy": "Bi 60%, K 28%"}, {"frequency_cm-1": 53, "symmetry": "A1u", "relative_intensity": null, "raman_active": false, "kinetic_energy": "K 77%, Ba 23%"}, {"frequency_cm-1": 53, "symmetry": "Eu (⊥ c)", "relative_intensity": 2, "raman_active": false, "kinetic_energy": "Bi 81%, Ba 17%"}, {"frequency_cm-1": 58, "symmetry": "B2u", "relative_intensity": null, "raman_active": false, "kinetic_energy": "Ba 100%"}, {"frequency_cm-1": 58, "symmetry": "B1g", "relative_intensity": null, "raman_active": true, "kinetic_energy": "Ba 52%, Bi 48%"}, {"frequency_cm-1": 62, "symmetry": "A2u (∥ c)", "relative_intensity": 3, "raman_active": false, "kinetic_energy": "Bi 53%, K 38%"}, {"frequency_cm-1": 63, "symmetry": "Eg", "relative_intensity": null, "raman_active": true, "kinetic_energy": "Bi 90%"}, {"frequency_cm-1": 63, "symmetry": "B2g", "relative_intensity": null, "raman_active": true, "kinetic_energy": "Ba 94%"}, {"frequency_cm-1": 70, "symmetry": "Eu (⊥ c)", "relative_intensity": 16, "raman_active": false, "kinetic_energy": "Bi 54%, Ba 44%"}, {"frequency_cm-1": 71, "symmetry": "Eg", "relative_intensity": null, "raman_active": true, "kinetic_energy": "Ba 63%, Bi 36%"}, {"frequency_cm-1": 71, "symmetry": "A2g", "relative_intensity": null, "raman_active": false, "kinetic_energy": "Ba 80%, Bi 20%"}, {"frequency_cm-1": 71, "symmetry": "B1g", "relative_intensity": null, "raman_active": true, "kinetic_energy": "Bi 52%, Ba 48%"}, {"frequency_cm-1": 75, "symmetry": "Eg", "relative_intensity": null, "raman_active": true, "kinetic_energy": "Ba 57%, Bi 43%"}, {"frequency_cm-1": 79, "symmetry": "Eu (⊥ c)", "relative_intensity": 3, "raman_active": false, "kinetic_energy": "Ba 73%, Bi 20%"}, {"frequency_cm-1": 80, "symmetry": "A2u (∥ c)", "relative_intensity": 1, "raman_active": false, "kinetic_energy": "Ba 54%, K 30%"}, {"frequency_cm-1": 94, "symmetry": "Eu (⊥ c)", "relative_intensity": 5, "raman_active": false, "kinetic_energy": "Ba 84%"}, {"frequency_cm-1": 96, "symmetry": "A2u (∥ c)", "relative_intensity": 10, "raman_active": false, "kinetic_energy": "Ba 79%, Bi 21%"}, {"frequency_cm-1": 97, "symmetry": "B1u", "relative_intensity": null, "raman_active": false, "kinetic_energy": "Ba 72%, Bi 28%"}, {"frequency_cm-1": 97, "symmetry": "Eg", "relative_intensity": null, "raman_active": true, "kinetic_energy": "Ba 96%"}, {"frequency_cm-1": 104, "symmetry": "A1g", "relative_intensity": null, "raman_active": true, "kinetic_energy": "Ba 65%, Bi 35%"}, {"frequency_cm-1": 104, "symmetry": "A1u", "relative_intensity": null, "raman_active": false, "kinetic_energy": "Ba 77%, K 23%"}, {"frequency_cm-1": 112, "symmetry": "B2g", "relative_intensity": null, "raman_active": true, "kinetic_energy": "Bi 52%, Ba 48%"}, {"frequency_cm-1": 120, "symmetry": "A1g", "relative_intensity": null, "raman_active": true, "kinetic_energy": "Bi 65%, Ba 35%"}, {"frequency_cm-1": 123, "symmetry": "B2g", "relative_intensity": null, "raman_active": true, "kinetic_energy": "Ba 55%, Bi 44%"}, {"frequency_cm-1": 130, "symmetry": "A1g", "relative_intensity": null, "raman_active": true, "kinetic_energy": "Ba 99%"}, {"frequency_cm-1": 132, "symmetry": "Eu (⊥ c)", "relative_intensity": 1, "raman_active": false, "kinetic_energy": "K 92%"}, {"frequency_cm-1": 135, "symmetry": "B1u", "relative_intensity": null, "raman_active": false, "kinetic_energy": "Ba 100%"}, {"frequency_cm-1": 136, "symmetry": "Eu (⊥ c)", "relative_intensity": 5, "raman_active": false, "kinetic_energy": "K 88%"}, {"frequency_cm-1": 266, "symmetry": "Eu (⊥ c)", "relative_intensity": 100, "raman_active": false, "kinetic_energy": "O 97%", "motion": "stretches Ba–O"}, {"frequency_cm-1": 268, "symmetry": "Eg", "relative_intensity": null, "raman_active": true, "kinetic_energy": "O 95%", "motion": "stretches Ba–O"}, {"frequency_cm-1": 283, "symmetry": "A2u (∥ c)", "relative_intensity": 87, "raman_active": false, "kinetic_energy": "O 96%", "motion": "stretches Ba–O"}, {"frequency_cm-1": 293, "symmetry": "B2g", "relative_intensity": null, "raman_active": true, "kinetic_energy": "O 98%", "motion": "stretches Ba–O"}]}, "ground_state": {"method": "r²SCAN+rVV10", "program": "dft", "energy_above_hull_meV_per_atom": 0, "magnetic_order": "none"}, "notes_on_the_results": {"notes": ["The second strongest line, at 283 cm⁻¹, is 87% as strong as the strongest, so a small error could make them change places.", "The Born charges, as means over directions and each element's atoms, are 1.05 for K, 2.39 for Ba, −2.41 for Bi and −3.35 for O. A line's dipole needn't follow from the mean Born charges, since their principal values run from 1.89 to 3.01 for Ba and from −3.11 to −1.94 for Bi."]}, "run_times": {"this_property": ["r²SCAN+rVV10 finite-difference Γ-point phonons with their ground state (18 atoms, 32 k-points): 1.9 min on 16 vCPUs (AMD EPYC).", "r²SCAN DFPT permittivity and Born charges with their ground state (18 atoms, 32 k-points, further k-points of its own for the field's response): 79 s on 16 vCPUs (AMD EPYC).", "Together these used 51 vCPU-minutes."]}}